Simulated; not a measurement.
{"formula": "MgSe2", "space_group": "Pnnm", "property": "effective masses", "method": {"name": "r²SCAN without spin–orbit coupling or phonons, as the bare bands' conductivity masses, averaged over each edge's carriers at 300 K", "program": "The DFT code and BoltzTraP2 26.3.1", "known_error": "In our tests against HSE06 with spin–orbit coupling, r²SCAN's mean masses were 8% off for the electrons of 12 semiconductors and 13% off for the holes of nine, which were mostly too light."}, "notes": ["A carrier's mass is the harmonic mean over directions.", "The distance to the next band is the least at one k-point, among the states within 0.1 eV of the edge.", "Coordinates of k are in the reciprocal axes of the conventional cell.", "The remaining notes are on the crystal's structure and ground state.", "The gap in r²SCAN is typically 20 to 30% too narrow, by our tests."], "caution": "The crystal's structure or ground state is in some doubt; see the notes after the results.", "structure": {"cell": {"a": 5.25, "b": 6.49, "c": 4.089}, "sites": [["Mg", "2a", 0, 0, 0], ["Se", "4g", 0.1816, 0.3906, 0]], "relaxed_in": "r²SCAN", "starting_structure": "a calculated one from the Alexandria database"}, "values": {"electron_mass_mₑ": 0.46, "electron_masses_by_direction_mₑ": {"along a": 0.31, "along c": 0.48, "along b": 0.85}, "electron_density_of_states_mass_mₑ": 0.85, "effective_density_of_conduction_states_at_300_K_per_cm3": 2e+19, "conduction_bottom_at": "near k = (0.37, 0, 0)", "distance_to_the_next_conduction_band_eV": 0.31, "hole_mass_mₑ": 0.79, "hole_masses_by_direction_mₑ": {"along c": 0.38, "along a": 1.1, "along b": 4.7}, "hole_density_of_states_mass_mₑ": 1.9, "effective_density_of_valence_states_at_300_K_per_cm3": 6.5e+19, "valence_top_at": "near k = (0, 0.44, 0)", "distance_to_the_next_valence_band_eV": 0.0}, "ground_state": {"method": "r²SCAN", "program": "dft", "energy_above_hull_meV_per_atom": 40, "magnetic_order": "none"}, "notes_on_the_results": {"notes": ["The remaining notes are on the crystal's structure and ground state.", "The crystal lies 40 meV per atom above another structure of this formula, one from the Materials Project in space group Pa-3."]}, "run_times": {"this_property": ["r²SCAN single point with band energies, 5 runs (6 atoms, 72 k-points): from 4 s (bands at 1 k-point) to 13 s (bands at 252 k-points) on 4 vCPUs, summing to 50 s.", "r²SCAN single point with band energies, 2 runs (6 atoms, 72 k-points, bands at 320 k-points): 7 s each on 16 vCPUs (AMD EPYC).", "BoltzTraP2, band interpolation and Boltzmann transport (6 atoms, 5 bands, 754 irreducible k-points): 32 s on 4 vCPUs (Intel Xeon).", "Together these used 9.2 vCPU-minutes."]}}